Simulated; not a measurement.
{"material": "MoS₂ on MgPSe₃", "family": "stacked monolayers of unlike semiconductors", "design": {"first": "MgPSe3", "second": "MoS2"}, "what": "The band offsets of one monolayer on another. The barrier for an electron is the second sheet's conduction edge less the first's, and for a hole the first's valence edge less the second's. Where a sheet's two faces are of different elements, the one named last faces the other sheet. A polar sheet's free structure may be given either way up. No sheet's stability was tested. Structures are Cartesian, in Å.", "method": "The programs are VASP 6.6.1 (our patched build r9) and our DFT code, both without spin polarisation. Each free sheet is relaxed in r²SCAN+rVV10 in VASP, within its structure type, after a rough relaxation in PBEsol. Its band edges against the vacuum are from HSE06 in VASP, plus a shift by spin–orbit coupling. Its r²SCAN edges, which are given for comparison, are also VASP's, without the coupling. For MgPSe₃, the spin–orbit shift is from r²SCAN in VASP. For MoS₂, the spin–orbit shift is from r²SCAN in VASP. A slightly strained common cell gives the spacing, the binding and the dipole that joining makes, which is added to the offsets. The stack is relaxed in r²SCAN+rVV10 in VASP, with no dipole correction, and then in our DFT code, with a dipole correction, to forces of 0.03 eV/Å. Its binding and dipole are from single points in r²SCAN+rVV10 in our DFT code, with a dipole correction and without spin–orbit coupling. The common cell stands for a twisted or incommensurate stack, on which the spacing and binding depend. The sheets' mixing of states and screening of each other are left out, as are excitons, and an alloy is one ordered cell. The check against measurements used only VASP, with spin–orbit shifts from r²SCAN, so the steps in our DFT code are untested against measurement.", "check_against_measurements": {"summary": "No barrier for electrons was scored against a measurement in this family. Five between dichalcogenides of Mo, W or Pt were missed by 0.07 eV on average (Baranowski 2017, Li 2021, Catanzaro 2023, Zhao 2024, Zhang 2025). The one that was found for another sheet, from MoS₂ into BN, is converted from two measurements for holes that disagree (Xing 2020, Huberich 2026), and the calculation is 1.3 eV under their mean. The barrier for holes failed its check, mostly through doubtful measurements that it missed by up to 2.8 eV, as from WSe₂ into SnS₂ (Zribi 2019). It was 0.4 to 0.5 eV too small into BN from three dichalcogenides (Ulstrup 2019, Sushko 2020, Magorrian 2022), and 0.4 too large from MoSe₂ into PbI₂ (Xiao 2020). From WS₂ into GaS it is 0.97 eV, against 0.58 for stoichiometric GaS and 0.92 for a sulphur-poor film (Lu 2021). The least change below is a guess from those misses. No binding energy was checked.", "properties": {"barrier for electrons": {"bar": "unchecked", "least_change_taken_as_resolved": "0.6 eV"}}, "failed": {"barrier for holes": "an error in a change of 1.12 eV, against a bar of 0.35 and 1.07 for predicting no change, mostly through three doubtful measurements among nine"}}, "caution": "Some of these results are doubtful; see the notes after them.", "first": {"name": "MgPSe3", "formula": "MgPSe3", "structure_type": "a honeycomb of cations around pairs of P, like FePS₃", "edges_against_the_facing_vacuum_eV": {"r2SCAN": {"valence": -6.243, "conduction": -3.747}, "HSE06": {"valence": -6.587, "conduction": -3.539}, "HSE06_with_spin_orbit_shift": {"valence": -6.573, "conduction": -3.535}}, "edges_in_this_cell's_zone": ["K", "K"], "gap_eV": 3.039, "least_direct_gap_eV": 3.039, "vacuum_rise_from_far_to_facing_side_eV": -0.0, "before_relaxing": {"symbols": ["Mg", "Mg", "Se", "Se", "Se", "Se", "Se", "Se", "P", "P"], "cell": [[6.404, 0.0, 0.0], [-3.202, 5.546027, 0.0], [0.0, 0.0, 17.430287]], "positions": [[0.0, 0.0, 8.74005], [3.202, 1.848676, 8.690238], [1.034246, 1.860877, 7.0], [-1.07331, 1.883431, 10.430287], [-2.107556, 3.719905, 7.0], [-1.034246, 5.533825, 10.430287], [1.07331, 5.511272, 7.0], [2.107556, 3.674797, 10.430287], [0.0, 3.697351, 7.608513], [0.0, 3.697351, 9.821775]]}, "relaxed": {"symbols": ["Mg", "Mg", "Se", "Se", "Se", "Se", "Se", "Se", "P", "P"], "cell": [[6.390194, -0.0, 0.0], [-3.195097, 5.53407, 0.0], [0.0, 0.0, 17.432024]], "positions": [[0.0, 0.0, 8.762135], [3.195097, 1.84469, 8.66989], [1.029954, 1.853547, 7.0], [5.315292, 1.879497, 10.432025], [-2.104855, 3.715331, 7.0], [2.165143, -0.008857, 10.432025], [1.074901, 5.499263, 7.0], [2.104855, 3.663429, 10.432025], [0.0, 3.68938, 7.608555], [0.0, 3.68938, 9.82347]]}}, "second": {"name": "MoS2", "formula": "MoS2", "structure_type": "trigonal prisms, like MoS₂", "edges_against_the_facing_vacuum_eV": {"r2SCAN": {"valence": -6.111, "conduction": -4.344}, "HSE06": {"valence": -6.361, "conduction": -4.207}, "HSE06_with_spin_orbit_shift": {"valence": -6.286, "conduction": -4.212}}, "edges_in_this_cell's_zone": ["K", "K"], "gap_eV": 2.074, "least_direct_gap_eV": 2.074, "vacuum_rise_from_far_to_facing_side_eV": 0.0, "before_relaxing": {"symbols": ["S", "Mo", "S"], "cell": [[3.1571, 0.0, 0.0], [-1.57855, 2.734129, 0.0], [0.0, 0.0, 17.153204]], "positions": [[-0.0, 1.822753, 7.0], [0.0, 0.0, 8.576602], [-0.0, 1.822753, 10.153204]]}, "relaxed": {"symbols": ["S", "Mo", "S"], "cell": [[3.174149, 0.0, 0.0], [-1.587075, 2.748894, 0.0], [0.0, 0.0, 17.111484]], "positions": [[-0.0, 1.832596, 7.0], [-0.0, 0.0, 8.555742], [-0.0, 1.832596, 10.111484]]}}, "alignment": "type I, with both carriers lowest in MoS₂", "barriers_from_first_into_second_eV": {"electron": -0.586, "hole": -0.379}, "stack": {"principal_strains": [[0.0171, 0.0171], [-0.0163, -0.0163]], "spacing_A": 3.491, "rigid_binding_meV_per_A2": 14.4, "rise_of_second_sheet_by_the_dipole_eV": 0.091, "before_relaxing": {"symbols": ["Mg", "Mg", "Se", "Se", "Se", "Se", "Se", "Se", "P", "P", "Mg", "Mg", "Se", "Se", "Se", "Se", "Se", "Se", "P", "P", "Mg", "Mg", "Se", "Se", "Se", "Se", "Se", "Se", "P", "P", "S", "Mo", "S", "S", "Mo", "S", "S", "Mo", "S", "S", "Mo", "S", "S", "Mo", "S", "S", "Mo", "S", "S", "Mo", "S", "S", "Mo", "S", "S", "Mo", "S", "S", "Mo", "S", "S", "Mo", "S", "S", "Mo", "S", "S", "Mo", "S"], "cell": [[11.257922, 0.0, 0.0], [-5.62896, 9.749647, 0.0], [0.0, 0.0, 23.882509]], "positions": [[0.0, 6.499765, 8.762135], [1.87632, 3.249882, 8.66989], [1.88533, 5.452151, 7.0], [1.911724, 1.093333, 10.432025], [3.779037, 8.640711, 7.0], [-0.009009, 4.297497, 10.432025], [5.593557, 5.406433, 7.0], [3.726245, 4.358819, 10.432025], [3.752641, 6.499765, 7.608555], [3.752641, 6.499765, 9.82347], [0.0, 0.0, 8.762135], [-3.75264, 6.499765, 8.66989], [-3.743631, 8.702033, 7.0], [7.540685, 4.343215, 10.432025], [3.779037, 2.140946, 7.0], [5.619952, 7.547379, 10.432025], [-0.035403, 8.656315, 7.0], [-1.902716, 7.608701, 10.432025], [3.752641, 0.0, 7.608555], [3.752641, 0.0, 9.82347], [5.628961, 3.249882, 8.762135], [7.505281, -0.0, 8.66989], [7.51429, 2.202268, 7.0], [1.911725, 7.593098, 10.432025], [-1.849924, 5.390829, 7.0], [5.619952, 1.047614, 10.432025], [-0.035404, 2.15655, 7.0], [9.355205, 1.108936, 10.432025], [-1.87632, 3.249882, 7.608555], [-1.87632, 3.249882, 9.82347], [8.103946, 1.169964, 16.882509], [9.402937, 2.419919, 15.326767], [8.103946, 1.169964, 13.771025], [5.938961, 3.419883, 16.882509], [7.237952, 4.669837, 15.326767], [5.938961, 3.419883, 13.771025], [5.072967, 0.419991, 16.882509], [6.371958, 1.669946, 15.326767], [5.072967, 0.419991, 13.771025], [3.773976, 5.669801, 16.882509], [5.072967, 6.919756, 15.326767], [3.773976, 5.669801, 13.771025], [2.907982, 2.66991, 16.882509], [4.206973, 3.919864, 15.326767], [2.907982, 2.66991, 13.771025], [-3.586973, 9.419666, 16.882509], [3.340979, 0.919973, 15.326767], [-3.586973, 9.419666, 13.771025], [1.608991, 7.91972, 16.882509], [2.907983, 9.169674, 15.326767], [1.608991, 7.91972, 13.771025], [0.742997, 4.919828, 16.882509], [2.041988, 6.169783, 15.326767], [0.742997, 4.919828, 13.771025], [-0.122997, 1.919937, 16.882509], [1.175994, 3.169891, 15.326767], [-0.122997, 1.919937, 13.771025], [4.63997, 8.669693, 16.882509], [0.31, 0.17, 15.326767], [4.63997, 8.669693, 13.771025], [-1.421988, 7.169747, 16.882509], [-0.122996, 8.419702, 15.326767], [-1.421988, 7.169747, 13.771025], [8.96994, 4.169856, 16.882509], [-0.988991, 5.41981, 15.326767], [8.96994, 4.169856, 13.771025], [6.804955, 6.419774, 16.882509], [-3.153975, 7.669729, 15.326767], [6.804955, 6.419774, 13.771025]]}, "relaxed": {"symbols": ["Mg", "Mg", "Se", "Se", "Se", "Se", "Se", "Se", "P", "P", "Mg", "Mg", "Se", "Se", "Se", "Se", "Se", "Se", "P", "P", "Mg", "Mg", "Se", "Se", "Se", "Se", "Se", "Se", "P", "P", "S", "Mo", "S", "S", "Mo", "S", "S", "Mo", "S", "S", "Mo", "S", "S", "Mo", "S", "S", "Mo", "S", "S", "Mo", "S", "S", "Mo", "S", "S", "Mo", "S", "S", "Mo", "S", "S", "Mo", "S", "S", "Mo", "S", "S", "Mo", "S"], "cell": [[11.257922, 0.0, 0.0], [-5.62896, 9.749647, 0.0], [0.0, 0.0, 24.160138]], "positions": [[0.053138, 6.530222, 8.77494], [1.92919, 3.284744, 8.772408], [1.971365, 5.471486, 7.074695], [1.973562, 1.103977, 10.472563], [3.810916, 8.646962, 7.075631], [1.6e-05, 4.338454, 10.481845], [5.644649, 5.472253, 7.060423], [3.811788, 4.398472, 10.465256], [3.810696, 6.526453, 7.662203], [3.814171, 6.520359, 9.877], [0.05622, 0.03164, 8.77559], [-3.698572, 6.529962, 8.766649], [-3.659711, 8.72482, 7.075183], [7.587014, 4.33859, 10.466608], [3.800595, 2.152438, 7.059843], [5.648682, 7.580812, 10.470741], [0.009247, 8.720376, 7.07298], [-1.825191, 7.676753, 10.467488], [3.805206, 0.037251, 7.660009], [3.808888, 0.045121, 9.87519], [5.682488, 3.281612, 8.74929], [7.56117, 0.028933, 8.764321], [7.605283, 2.218905, 7.063741], [1.979879, 7.581446, 10.465216], [-1.819857, 5.399922, 7.078113], [5.651823, 1.104945, 10.452615], [0.013306, 2.223108, 7.080421], [9.434193, 1.156504, 10.471346], [9.433911, 3.279969, 7.668011], [9.426569, 3.277988, 9.88358], [8.059809, 1.151244, 17.101664], [9.361668, 2.393695, 15.524307], [8.054625, 1.142563, 13.956634], [5.895715, 3.398361, 17.09469], [7.197634, 4.643158, 15.522086], [5.895961, 3.393617, 13.945972], [5.025258, 0.403565, 17.109238], [6.32567, 1.645679, 15.528411], [5.02584, 0.38367, 13.96718], [3.741012, 5.646035, 17.10214], [5.033306, 6.898612, 15.525822], [3.727588, 5.657182, 13.957544], [2.868323, 2.648995, 17.097063], [4.165743, 3.898809, 15.521975], [2.867097, 2.646809, 13.950068], [-3.632545, 9.395943, 17.100244], [3.296045, 0.895415, 15.52904], [-3.626194, 9.386744, 13.955257], [1.570337, 7.899178, 17.118783], [2.86365, 9.148183, 15.536891], [1.557597, 7.899239, 13.979415], [0.705945, 4.890464, 17.111126], [2.00211, 6.14989, 15.543459], [0.707976, 4.905862, 13.968756], [-0.163933, 1.894561, 17.095495], [1.136793, 3.147092, 15.527299], [-0.161076, 1.898388, 13.948832], [4.602335, 8.647598, 17.100045], [0.268274, 0.146015, 15.523084], [4.590058, 8.649602, 13.954446], [-1.468932, 7.140238, 17.117077], [-0.167944, 8.394296, 15.551014], [-1.456194, 7.139385, 13.976838], [-2.333463, 4.138384, 17.100949], [-1.027119, 5.392278, 15.5419], [-2.319506, 4.14653, 13.956083], [6.762174, 6.390111, 17.098605], [-3.19485, 7.641684, 15.534334], [6.7683, 6.395288, 13.951612]]}}, "notes_on_the_results": {"warnings": ["One barrier is too near zero for this method to settle the type of alignment."]}, "run_times": ["relaxation in r²SCAN+rVV10, in our DFT code (69 atoms): 120 s on 8 vCPUs (Intel Xeon).", "single point in r²SCAN+rVV10, in our DFT code, 3 runs (30 to 69 atoms): 26 to 68 s each on 8 vCPUs (Intel Xeon)."]}